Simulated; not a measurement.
{"formula": "In2SbP", "space_group": "P-4m2", "property": "band gap under pressure", "method": {"name": "r²SCAN+rVV10, from cells of slightly less and more volume with the shape and atoms relaxed, at 0 K", "program": "dft", "known_error": "In our tests of r²SCAN on nine mostly stiff crystals without moments, the gap's dE/d ln V was on average 1.0 eV from the measured one and its dE/dP 7 meV per GPa, though a soft crystal's error per GPa can be many times that."}, "caution": "Some of these results are doubtful; see the notes after them.", "values": {"gap_slope_with_pressure_meV_per_GPa": 67.2, "gap_slope_with_log_volume_eV": -3.76, "least_direct_gap_slope_with_log_volume_eV": -3.76, "hydrostatic_bulk_modulus_GPa": 56.0}, "structure": {"cell": {"a": 4.38, "c": 6.221}, "sites": [["In", "2g", 0, 0.5, 0.2748], ["Sb", "1a", 0, 0, 0], ["P", "1c", 0.5, 0.5, 0.5]], "relaxed_in": "r²SCAN+rVV10", "starting_structure": "a calculated one from the Open Quantum Materials Database"}, "ground_state": {"method": "r²SCAN+rVV10", "program": "dft", "energy_above_hull_meV_per_atom": 51, "band_gap_eV": 0.1, "band_gap_with_spin_orbit_eV": 0.0, "magnetic_order": "none"}, "notes_on_the_results": {"notes": ["With 1% less and more volume (steps of 0.01 in ln V), and the shape and atoms relaxed, the pressure changes by +0.57 and −0.55 GPa, which is a bulk modulus of 56.0 GPa. Each 1% of volume changes a by 0.34% and c by 0.33%.", "The r²SCAN+rVV10 gap changes by +37 meV when squeezed and by −38 meV when stretched, so dE/d ln V is −3.76 eV and dE/dP is 67.2 meV per GPa.", "The gap stays direct, so the least direct gap has nearly the same slope.", "Spin–orbit coupling closes the gap in r²SCAN+rVV10, so these values, which leave it out, may be far off.", "The remaining notes are on the crystal's structure and ground state.", "In r²SCAN+rVV10, a gap as narrow as this crystal's is often half the real one, or less."]}, "run_times": {"this_property": ["r²SCAN+rVV10 relaxation in a fixed cell, 5 runs (4 atoms, 1,694 k-points): from 8 s (1 step) to 15 s (3 steps) on 16 vCPUs (AMD EPYC), summing to 56 s.", "r²SCAN+rVV10 single point with band energies, 2 runs (4 atoms): 13 s (245 k-points, bands at 100 k-points) and 16 s (392 k-points, bands at 186 k-points) on 4 vCPUs (AMD EPYC).", "Together these used 17 vCPU-minutes."]}}